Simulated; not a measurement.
{"formula": "GeSi", "crystal": "ordered SiGe", "space_group": "F-43m", "property": "how much a point defect lowers the lattice thermal conductivity", "of": {"defect": "Ag on Ge's site", "site": "4a (0, 0, 0)", "charge": -1, "unpaired_electrons": 0, "guest's_distance_from_that_site_in_r²SCAN_Å": 0.0, "masses_amu": {"Ag": 107.9, "Ge": 72.6}, "1e20_per_cm3_as_percent_of_the_atoms": 0.21}, "series": ["Defects on Ge's site in ordered SiGe, at a charge of −1, as scatterers of heat", "Ag on Ge's site in ordered SiGe, at each charge, as a scatterer of heat", "Ag on Ge's site in different crystals, at a charge of −1, as a scatterer of heat"], "method": {"programs": "VASP 6.6.1 for the forces, phono3py 4.13 for three-phonon scattering and the Boltzmann equation, FourPhonon 1.3 for four-phonon scattering, and our own scripts for the sum over the three lowest branches, isotope scattering (by Tamura's formula), relaxations, force constants and T-matrix", "steps": ["The defect's spin and starting structure were taken from a separate search of ours in VASP, among several structures. By that search's energies in r²SCAN, set against HSE06's band edges, this is its stable charge for Fermi levels from 0.59 to 0.97 eV above the valence-band top, in a gap of 1.09 eV.", "It was relaxed in r²SCAN in supercells of 64 and 216 sites, and from r²SCAN's structure in HSE06 and in PBEsol in 64, each at that method's own lattice constants, in a uniform background charge. Since one k-point can distort a defect in the small supercell, r²SCAN relaxed it there with 4 symmetric ones, and the force that one alone then leaves was taken out of the other two methods' relaxations. Its distances and stretching constants are given for the large supercell in r²SCAN, and for the small one in the other two.", "In each of those, force constants were calculated for the guest and its first neighbours, and for any far-moved or spin-bearing atoms and their neighbours, by moves of ±0.02 Å, with symmetry used for equivalent atoms. In r²SCAN's small supercell that was done for the nearest 17 atoms, out to about the second neighbours, and every method takes the outer ones' part from there. HSE06 and PBEsol take the change from the small supercell to the large one from r²SCAN. Further out, to about 11 Å, the change in the force constants comes from the defect's strain and the pure crystal's third-order constants.", "Each phonon's rate of scattering is the T-matrix's, which holds to all orders for one defect in an endless crystal (after Mingo and others, 2010). It's averaged over the defect's orientations, multiplied by the concentration, and added to the phonon's other rates. A rate that is given for a frequency is a weighted mean over the phonons within about 12% of it, each scaled to it as the fourth power (or within about 20% and as the square, for the pure crystal's). So near a sharp resonance it can be far from the rate at that very frequency. Mass and bonds interfere, so their separate parts don't add up to the whole. A resonance here is a frequency at which one scattering channel's phase shift rises through an odd multiple of π/2, where that channel scatters as strongly as it can. It may be sharp or very broad, and is counted only if the shift goes on by at least 0.1π before it falls back. The shifts are found with the crystal's spectrum smoothed over about 0.2% of its highest frequency, so a resonance that needs a sharper feature of that spectrum, such as a flat band's edge, isn't counted. In 200 tests on coarser grids of frequencies and wavevectors, 96% gave the same result within 3%. In the others the lowest resonance moved by up to 60%, or was found on only one grid.", "The pure crystal was relaxed in each method, at 0 K and with no thermal expansion. HSE06's was relaxed in r²SCAN with the hybrid's change in the forces and stress added, as found in a supercell of 64 atoms.", "Its harmonic force constants come from moving each atom by ±0.02 Å, in r²SCAN in a supercell of 216 atoms. HSE06's and PBEsol's are those, plus the method's own difference from r²SCAN in 64 atoms. Each supercell has one k-point, away from Γ, and a cutoff of 420 eV. The host's Ge has its d shell in the PAW core. The dipoles' long-range part has VASP's Born charges in PBEsol, and the electronic permittivity in r²SCAN from our DFT code.", "Its third- and fourth-order constants were fitted to the forces in small, randomly shaken supercells, in r²SCAN and in PBEsol. HSE06 has no fit of its own. It takes r²SCAN's, with the third order multiplied by 1.01, the ratio of the two methods' cubic forces in one shaken supercell.", "The conductivity is the lattice's alone, with three-phonon, four-phonon and natural isotope scattering, and is a mean over directions unless one is named. Relaxation times were summed over a mesh of 29,791 wavevectors, except in the three lowest branches, which our own script summed over 6,000 distinct ones that crowd towards Γ. There the three- and four-phonon rates are interpolated, with the three-phonon ones near Γ calculated on meshes two and four times as fine. For longer waves than were calculated, both are taken to fall as the square of the frequency. What the full solution of the Boltzmann equation adds to the relaxation times' result was taken from a mesh of 9,261 wavevectors, and the tunnelling between branches was added."], "known_error": "This method missed our pass mark against measurements at 300 K. For 11 impurities that give few free carriers, r²SCAN's added thermal resistivity is typically off by a factor of 1.6, either way, where the mark was 1.5. The worst three are off by 2.5 to 3, and the conductivity itself typically by 22%. Of 21 pairs of their samples that differ clearly, 15 are in the right order. A twelfth impurity gave no result. It's much worse for dopants that give free carriers. For five in Si, 3C-SiC and GaN, the measured added resistivity is typically four times r²SCAN's, and can be far more, probably because the carriers' own scattering is left out. So these values aren't those of a crystal with that many free carriers. The change in the force constants is cut off beyond the nearest atoms, in every method alike. Against r²SCAN's own forces for a frozen sound wave, on ten dopants, that put the bonds' part of the scattering off by about 10% in the middle of the acoustic band, and by a typical factor of 1.5 (2.7 at worst) at the lowest frequencies tested, either way. Against published calculations of 12 defects, r²SCAN's added resistivity is within 40% for nine. For three shallow dopants it's about two to four times smaller than theirs, which we haven't explained."}, "results": {"r²SCAN": {"mean_conductivity_at_300_K_without_free_carriers_W_per_m_K": {"pure": 128, "1e17 per cm³": 126, "1e18 per cm³": 113, "1e19 per cm³": 77.9, "1e20 per cm³": 35.5, "1e21 per cm³": 12.6}, "defects_per_cm3_that_lower_it_by": {"a tenth": 8.2e+17, "half": 2e+19}, "with_1e20_defects_per_cm3": {"fall_at_300_K_percent": 72, "added_thermal_resistivity_at_300_K_m_K_per_kW": 20, "conductivity_at_300_K_with_part_of_the_scattering_W_per_m_K": {"the change of mass alone": 94.4, "the change of the bonds alone": 38.2}, "other_conductivities_W_per_m_K": {"at 200 K": {"pure": 194, "with_defects": 48.7}, "at 400 K": {"pure": 95.0, "with_defects": 29.2}, "at 600 K": {"pure": 61.1, "with_defects": 22.4}, "with boundaries that limit free paths to 20 nm, at 300 K": {"pure": 10.5, "with_defects": 6.99}, "with boundaries that limit free paths to 100 nm, at 300 K": {"pure": 29.5, "with_defects": 12.8}, "with boundaries that limit free paths to 1000 nm, at 300 K": {"pure": 73.1, "with_defects": 19.5}}, "below_which_half_of_the_heat_is_carried_by_relaxation_times_at_300_K": {"frequency_THz": {"pure": 2.1}, "free_path_nm": {"pure": 780}}, "mean_scattering_rates_of_phonons_at_300_K_per_ns": {"0.5 THz": {"by_the_defects": 0.11, "by_their_mass_alone": 0.0023, "by_their_bonds_alone": 0.1, "in_the_pure_crystal": 0.74}, "1 THz": {"by_the_defects": 2.4, "by_their_mass_alone": 0.043, "by_their_bonds_alone": 2.2, "in_the_pure_crystal": 1.9}, "1.5 THz": {"by_the_defects": 25, "by_their_mass_alone": 0.28, "by_their_bonds_alone": 21, "in_the_pure_crystal": 2.6}, "2 THz": {"by_the_defects": 240, "by_their_mass_alone": 1.6, "by_their_bonds_alone": 160, "in_the_pure_crystal": 4.0}, "3 THz": {"by_the_defects": 100, "by_their_mass_alone": 20, "by_their_bonds_alone": 91, "in_the_pure_crystal": 22}, "4 THz": {"by_the_defects": 75, "by_their_mass_alone": 13, "by_their_bonds_alone": 67, "in_the_pure_crystal": 33}}}, "lowest_resonance": {"frequency_THz": 1.9}, "the_guest's_neighbours": [{"to": "4 Si", "distance_Å": 2.41, "stretching_constant_eV_per_Å2": 5.8}], "Ge's_neighbours_in_the_pure_crystal": [{"to": "4 Si", "distance_Å": 2.4, "stretching_constant_eV_per_Å2": 7.3}], "principal_stiffnesses_against_moving_that_atom_alone_eV_per_Å2": {"Ag": [6.1, 10.3, 10.3], "Ge in the pure crystal": [12.7, 12.7, 12.7]}}, "HSE06": {"mean_conductivity_at_300_K_without_free_carriers_W_per_m_K": {"pure": 133, "1e17 per cm³": 131, "1e18 per cm³": 116, "1e19 per cm³": 79.3, "1e20 per cm³": 36.0, "1e21 per cm³": 12.6}, "defects_per_cm3_that_lower_it_by": {"a tenth": 7e+17, "half": 1.9e+19}, "with_1e20_defects_per_cm3": {"fall_at_300_K_percent": 73, "added_thermal_resistivity_at_300_K_m_K_per_kW": 20, "conductivity_at_300_K_with_part_of_the_scattering_W_per_m_K": {"the change of mass alone": 98.6, "the change of the bonds alone": 38.7}, "other_conductivities_W_per_m_K": {"at 200 K": {"pure": 203, "with_defects": 49.4}, "at 400 K": {"pure": 99.5, "with_defects": 29.6}, "at 600 K": {"pure": 64.4, "with_defects": 22.8}, "with boundaries that limit free paths to 20 nm, at 300 K": {"pure": 10.7, "with_defects": 7.07}, "with boundaries that limit free paths to 100 nm, at 300 K": {"pure": 30.5, "with_defects": 12.8}, "with boundaries that limit free paths to 1000 nm, at 300 K": {"pure": 75.5, "with_defects": 19.2}}, "below_which_half_of_the_heat_is_carried_by_relaxation_times_at_300_K": {"frequency_THz": {"pure": 2.2}, "free_path_nm": {"pure": 810}}, "mean_scattering_rates_of_phonons_at_300_K_per_ns": {"0.5 THz": {"by_the_defects": 0.13, "by_their_mass_alone": 0.0023, "by_their_bonds_alone": 0.12, "in_the_pure_crystal": 0.68}, "1 THz": {"by_the_defects": 2.9, "by_their_mass_alone": 0.041, "by_their_bonds_alone": 2.7, "in_the_pure_crystal": 1.9}, "1.5 THz": {"by_the_defects": 37, "by_their_mass_alone": 0.28, "by_their_bonds_alone": 27, "in_the_pure_crystal": 2.6}, "2 THz": {"by_the_defects": 230, "by_their_mass_alone": 1.5, "by_their_bonds_alone": 240, "in_the_pure_crystal": 3.8}, "3 THz": {"by_the_defects": 110, "by_their_mass_alone": 20, "by_their_bonds_alone": 93, "in_the_pure_crystal": 22}, "4 THz": {"by_the_defects": 79, "by_their_mass_alone": 12, "by_their_bonds_alone": 71, "in_the_pure_crystal": 30}}}, "lowest_resonance": {"frequency_THz": 1.8}, "the_guest's_neighbours": [{"to": "4 Si", "distance_Å": 2.41, "stretching_constant_eV_per_Å2": 5.7}], "Ge's_neighbours_in_the_pure_crystal": [{"to": "4 Si", "distance_Å": 2.4, "stretching_constant_eV_per_Å2": 7.7}], "principal_stiffnesses_against_moving_that_atom_alone_eV_per_Å2": {"Ag": [5.6, 10.3, 10.3], "Ge in the pure crystal": [13.1, 13.1, 13.1]}}, "PBEsol": {"no_result": "Relaxed in PBEsol, in the small supercell, its highest filled level lies only 0.06 eV below the lowest empty one of that spin. Its vibrations would then mix those levels, which force constants don't describe."}}, "agreement": "At 300 K, 1e20 of these defects per cm³ lower the mean conductivity by 72% in r²SCAN and 73% in HSE06. So the methods agree closely on the added resistivity, whose largest value is 1.00 times the smallest. Beside that of the Ge that it replaces, the guest's mean stiffness is 30% lower in r²SCAN and 33% lower in HSE06. In r²SCAN and HSE06 the change of the bonds alone scatters more than that of mass. The lowest resonance is at 1.9 THz in r²SCAN and 1.8 THz in HSE06.", "structure": {"host": {"cell_in_Å": {"r²SCAN": {"a": 5.553}, "HSE06": {"a": 5.546}, "PBEsol": {"a": 5.56}}, "sites_in_r²SCAN": [["Ge", "4a", 0.0, 0.0, 0.0], ["Si", "4c", 0.25, 0.25, 0.25]], "starting_structure": "a calculated one from the Materials Project"}, "the_guest's_place_in_r²SCAN_as_fractions_of_the_cell": [0.0, 0.0, 0.0], "nearby_atoms_in_r²SCAN_in_Å_from_the_guest_with_x_along_a_and_y_in_the_plane_of_a_and_b": [["Ag", 0.0, 0.0, 0.0], ["Si", 1.26, 1.45, 1.45], ["Si", -1.26, -1.45, 1.45], ["Si", -1.26, 1.45, -1.45], ["Si", 1.26, -1.45, -1.45], ["Ge", 2.71, 2.76, 0.03], ["Ge", -2.71, -2.76, 0.03], ["Ge", -2.71, 0.03, -2.76], ["Ge", 2.71, 0.03, 2.76], ["Ge", 2.71, -2.76, -0.03], ["Ge", 2.71, -0.03, -2.76], ["Ge", -2.71, 2.76, -0.03], ["Ge", -2.71, -0.03, 2.76], ["Ge", 0.0, 2.85, -2.85], ["Ge", 0.0, -2.85, 2.85], ["Ge", 0.0, -2.85, -2.85], ["Ge", 0.0, 2.85, 2.85]]}, "notes": {"on all the methods": ["These values are for this defect alone, spread at random, with no clusters or precipitates. The higher concentrations may be far more than the crystal can dissolve.", "A charged defect comes with free carriers or with other defects that balance its charge, and their own scattering is left out, as is any heat that carriers conduct. For a shallow dopant, the free carriers can scatter more than the dopant does.", "Spin–orbit coupling is left out.", "In r²SCAN, the added resistivity at 1e20 per cm³ changes by 1.8% without the finest mesh of wavevectors, by relaxation times, and by 4.3% if the second neighbours' own force constants come from the strain alone.", "The real material's atoms are disordered, which scatters phonons strongly. This ordered model conducts much better, so a defect lowers its conductivity by a larger share.", "The pure crystal's own force constants and scattering rates were calculated once beforehand, in 105 core-hours, which the runs below leave out.", "VASP prints its BRMIX warning once in a charged cell's first, rough run, since that starts from neutral atoms' density. That one is harmless."], "on r²SCAN": ["Its highest filled level lies only 0.31 eV below the lowest empty one of that spin. The force constants are sensitive to that gap, and phonons may also scatter by exciting the electrons, which is left out.", "Left free, it lost some of the symmetry of r²SCAN's structure in the small supercell, but gained only 17 meV by that. The single k-point lacks that symmetry too and is the likely cause, so it was relaxed again with the symmetry held, and that is the structure used."], "on HSE06": ["Force constants that should be equal differ from their mean by up to 0.90 eV/Å², or 6.7% of a host atom's stiffness, so they are rough.", "Left free, it lost some of the symmetry of r²SCAN's structure in the small supercell, but gained under 1 meV by that. The single k-point lacks that symmetry too and is the likely cause, so it was relaxed again with the symmetry held, and that is the structure used."]}, "run_times": ["r²SCAN relaxation in VASP, 3 runs (64 to 216 atoms): 552 to 1,368 s each on 32 vCPUs (AMD EPYC).", "r²SCAN relaxation in VASP (64 atoms): 42 s on 16 vCPUs (AMD EPYC).", "r²SCAN force constants in VASP, 2 runs (64 atoms): 936 to 2,217 s each on 16 vCPUs (AMD EPYC, Intel Xeon).", "the change in the force constants, and the supercell's stability, 6 runs: 1 to 3 s each on 4 vCPUs (AMD EPYC, Intel Xeon).", "r²SCAN force constants in VASP, 5 runs (216 atoms): 766 to 2,105 s each on 32 vCPUs (AMD EPYC, Intel Xeon).", "the T-matrix, and the Boltzmann equation in phono3py, 2 runs: 348 to 413 s each on 16 vCPUs (AMD EPYC).", "the scattering's phase shifts, for any resonances, 2 runs: 66 to 77 s each on 16 vCPUs (AMD EPYC, Intel Xeon).", "HSE06 relaxation in VASP, 2 runs (64 atoms): 490 to 551 s each on 16 vCPUs (AMD EPYC).", "HSE06 force constants in VASP, 2 runs (64 atoms): 1,540 to 2,213 s each on 16 vCPUs (AMD EPYC, Intel Xeon).", "PBEsol relaxation in VASP (64 atoms): 153 s on 16 vCPUs (Intel Xeon)."]}